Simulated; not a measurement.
{"formula": "Ga5Al7", "space_group": "C2/m", "property": "electric field gradients and quadrupole couplings", "method": {"name": "r²SCAN", "program": "dft", "known_error": "In our tests on 74 crystals, 83 quadrupole couplings of various elements lay typically 10% from the measured ones, and within 25% four times in five, though small ones can be far off."}, "notes": ["The gradients are for atoms at rest. Vzz is the tensor's principal value of largest size. A coupling is the size of eQVzz/h, for the isotope's tabulated quadrupole moment Q (Stone, IAEA, INDC(NDS)-0833, 2021). A site's number counts its element's sites in the structure's order."], "caution": "Some of these results are doubtful; see the notes after them.", "values": {"sites": {"Ga1": {"Vzz_1e21_V_per_m2": 2.06, "asymmetry": 0.6, "isotope": "69Ga", "quadrupole_coupling_size_MHz": 8.53, "highest_NQR_line_MHz": 4.52}, "Ga2": {"Vzz_1e21_V_per_m2": 1.19, "asymmetry": 0.72, "isotope": "69Ga", "quadrupole_coupling_size_MHz": 4.93, "highest_NQR_line_MHz": 2.67}, "Ga3": {"Vzz_1e21_V_per_m2": -2.71, "asymmetry": 0.58, "isotope": "69Ga", "quadrupole_coupling_size_MHz": 11.2, "highest_NQR_line_MHz": 5.91}, "Al1": {"Vzz_1e21_V_per_m2": 0.64, "asymmetry": 0.07, "Vzz_axis": "at 48° to its shortest bond (to Ga)", "isotope": "27Al", "quadrupole_coupling_size_MHz": 2.25, "highest_NQR_line_MHz": 0.675}, "Al2": {"Vzz_1e21_V_per_m2": 0.34, "asymmetry": 0.42, "Vzz_axis": "along a", "isotope": "27Al", "quadrupole_coupling_size_MHz": 1.2, "highest_NQR_line_MHz": 0.348}, "Al3": {"Vzz_1e21_V_per_m2": 0.35, "asymmetry": 0.09, "Vzz_axis": "at 79° to its shortest bond (to Al)", "isotope": "27Al", "quadrupole_coupling_size_MHz": 1.24, "highest_NQR_line_MHz": 0.372}, "Al4": {"Vzz_1e21_V_per_m2": 0.6, "asymmetry": 0.58, "Vzz_axis": "towards a neighbouring Ga", "isotope": "27Al", "quadrupole_coupling_size_MHz": 2.11, "highest_NQR_line_MHz": 0.599}}}, "structure": {"cell": {"a": 14.558, "b": 2.896, "c": 10.562, "beta": 116.98}, "sites": [["Ga", "2a", 0, 0, 0], ["Ga", "4i", 0.1628, 0, 0.4924], ["Ga", "4i", 0.3028, 0, 0.248], ["Al", "2d", 0, 0.5, 0.5], ["Al", "4i", 0.0293, 0, 0.7515], ["Al", "4i", 0.3336, 0, 0.0025], ["Al", "4i", 0.3615, 0, 0.7518]], "relaxed_in": "r²SCAN", "starting_structure": "a calculated one from the Alexandria database"}, "ground_state": {"method": "r²SCAN", "program": "dft", "energy_above_hull_meV_per_atom": 91, "magnetic_order": "none"}, "notes_on_the_results": {"notes": ["At Al1, a coarser mesh of k-points changes the gradient by 13%.", "At Al2, a coarser mesh of k-points changes the gradient by 14%.", "At Al3, a coarser mesh of k-points changes the gradient by 13%.", "At Al4, a coarser mesh of k-points changes the gradient by 7%.", "By Löwdin's projections, Al1's p orbital along the axis of Vzz holds 0.61 electrons, and the two across it 0.65 each on average; Al3's p orbital along the axis of Vzz holds 0.63 electrons, and the two across it 0.65 each on average; Al4's p orbital along the axis of Vzz holds 0.62 electrons, and the two across it 0.65 each on average. These counts move charge from anions to cations, so they compare only between sites with like neighbours, and to about 0.03 electron. In our tests an imbalance of under 0.2 electron followed the gradient poorly.", "At Ga1, Ga2 and Ga3, a coarser mesh of k-points may change the gradient by up to a quarter, or by 0.04 × 10²¹ V/m² where it is small."]}, "run_times": {"this_property": ["r²SCAN single point with electric field gradients, 2 runs (12 atoms): 8 s (432 k-points) and 13 s (960 k-points) on 16 vCPUs (AMD EPYC).", "r²SCAN single point (12 atoms, 432 k-points): 9 s on 16 vCPUs (AMD EPYC).", "Together these used 8.0 vCPU-minutes."]}}